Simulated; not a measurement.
{"formula": "SrZnPF", "space_group": "P4/nmm", "property": "phonon spectrum", "method": {"name": "harmonic phonons by finite displacements in r²SCAN", "program": "The DFT code for the forces and phonopy 4.13 for the interpolation, with our own scripts for the force constants and sums", "known_error": "In our tests of r²SCAN on insulators without moments, the highest optical frequency at Γ, without any longitudinal shift, was typically 1.3% from the measured one (91 crystals) and the entropy at 298 K 1.2% (62), with nine in ten within about 6 and 4%, but one soft polar mode was 30% too low."}, "notes": ["The force constants are from frozen waves at 7 distinct wavevectors, on a superlattice that is at least 11 Å across.", "The LO–TO splitting is from Born charges and ε∞ found by perturbation theory with r²SCAN.", "The optical frequencies at Γ are without the shift of the longitudinal modes.", "The sums over the modes are given whether or not the crystal survives to each temperature, and leave out anharmonicity and thermal expansion.", "An instability between the calculated wavevectors could be missed, as could a weak one to a uniform strain.", "The Debye temperature is that of a Debye spectrum with the same mean frequency, and can lie far from the usual one, which rests on the sound waves.", "The dispersion's lines are in the reciprocal axes of the conventional cell, and run from Γ up to the wave that doubles the primitive cell. A point with * is interpolated, which is least sure for the lowest branches, and can make a real mode imaginary. At ζ = 0 the longitudinal modes have their shift for that direction.", "The remaining notes are on the crystal's structure and ground state.", "The gap in r²SCAN is typically 20 to 30% too narrow, by our tests."], "structure": {"origin_choice": 2, "cell": {"a": 4.013, "c": 9.014}, "sites": [["Sr", "2c", 0.25, 0.25, 0.3412], ["Zn", "2a", 0.75, 0.25, 0], ["P", "2c", 0.25, 0.25, 0.8392], ["F", "2b", 0.75, 0.25, 0.5]], "relaxed_in": "r²SCAN", "starting_structure": "a measured one from the Crystallography Open Database"}, "values": {"has_imaginary_modes": false, "highest_frequency_cm-1": 387, "optical_frequencies_at_gamma_cm-1": [76, 76, 106, 106, 112, 130, 131, 131, 179, 206, 206, 234, 237, 237, 240, 240, 250, 304, 312, 312, 338], "highest_longitudinal_frequency_at_gamma_cm-1": 387, "frequencies_at_zone_boundary_cm-1": {"Z": [49, 49, 50, 50, 77, 84, 113, 113, 129, 129, 130, 189, 205, 205, 233, 237, 237, 240, 240, 303, 312, 312, 318, 387], "X": [85, 85, 91, 91, 103, 103, 111, 111, 144, 144, 172, 172, 222, 222, 250, 250, 264, 264, 276, 276, 297, 297, 309, 309], "R": [90, 90, 93, 93, 102, 102, 103, 103, 139, 139, 178, 178, 222, 222, 241, 241, 276, 276, 280, 280, 292, 292, 308, 308], "M": [97, 97, 107, 107, 110, 110, 120, 120, 164, 164, 174, 174, 208, 208, 239, 239, 267, 267, 274, 274, 292, 292, 342, 342], "A": [97, 97, 107, 107, 110, 110, 120, 120, 164, 164, 174, 174, 208, 208, 246, 246, 259, 259, 274, 274, 294, 294, 342, 342]}, "dispersion_cm-1": {"(ζ, 0, 0)": {"ζ = 0": [0, 0, 0, 76, 77, 106, 106, 112, 130, 131, 131, 179, 206, 230, 234, 237, 240, 240, 250, 304, 312, 312, 318, 338], "ζ = 1/8*": [26, 30, 53, 79, 81, 103, 106, 124, 128, 130, 138, 174, 208, 234, 239, 240, 241, 245, 248, 302, 310, 311, 319, 332], "ζ = 1/4*": [50, 61, 87, 87, 95, 99, 104, 127, 127, 146, 150, 169, 212, 237, 240, 246, 248, 251, 257, 299, 302, 306, 318, 321], "ζ = 3/8*": [73, 86, 87, 92, 95, 100, 117, 120, 135, 146, 167, 168, 216, 232, 244, 250, 259, 261, 265, 291, 296, 301, 312, 314], "ζ = 1/2": [85, 85, 91, 91, 103, 103, 111, 111, 144, 144, 172, 172, 222, 222, 250, 250, 264, 264, 276, 276, 297, 297, 309, 309]}, "(ζ, ζ, 0)": {"ζ = 0": [0, 0, 0, 76, 77, 106, 106, 112, 130, 131, 131, 179, 206, 230, 234, 237, 240, 240, 250, 304, 312, 312, 318, 338], "ζ = 1/8*": [41, 46, 67, 82, 86, 98, 119, 124, 126, 135, 140, 172, 214, 234, 239, 240, 247, 248, 252, 300, 301, 314, 319, 329], "ζ = 1/4*": [77, 79, 90, 93, 98, 119, 126, 129, 129, 145, 153, 168, 221, 233, 236, 252, 257, 268, 270, 277, 292, 305, 324, 330], "ζ = 3/8*": [90, 94, 100, 105, 106, 115, 115, 126, 156, 160, 166, 173, 213, 228, 237, 245, 253, 263, 275, 290, 290, 291, 336, 338], "ζ = 1/2": [97, 97, 107, 107, 110, 110, 120, 120, 164, 164, 174, 174, 208, 208, 239, 239, 267, 267, 274, 274, 292, 292, 342, 342]}, "(0, 0, ζ)": {"ζ = 0": [0, 0, 0, 76, 76, 106, 106, 128, 130, 131, 131, 179, 206, 206, 234, 237, 237, 240, 240, 304, 312, 312, 318, 387], "ζ = 1/8*": [13, 13, 21, 74, 74, 107, 107, 124, 130, 131, 131, 181, 206, 206, 234, 237, 237, 240, 240, 303, 312, 312, 318, 387], "ζ = 1/4*": [26, 26, 41, 68, 68, 110, 110, 113, 130, 130, 130, 185, 205, 205, 234, 237, 237, 240, 240, 303, 312, 312, 318, 387], "ζ = 3/8*": [38, 38, 59, 59, 61, 98, 112, 112, 129, 129, 130, 188, 205, 205, 233, 237, 237, 240, 240, 303, 312, 312, 318, 387], "ζ = 1/2": [49, 49, 50, 50, 77, 84, 113, 113, 129, 129, 130, 189, 205, 205, 233, 237, 237, 240, 240, 303, 312, 312, 318, 387]}}, "density_of_states": {"bin_width_cm-1": 20, "percent_of_modes": [0, 0, 1, 4, 11, 13, 7, 6, 7, 0, 3, 9, 11, 7, 9, 6, 5, 1, 0, 0]}, "mean_frequency_cm-1": 193, "mean_frequency_by_element_cm-1": {"Sr": 130, "Zn": 134, "P": 247, "F": 262}, "debye_temperature_of_the_mean_frequency_K": 371, "widest_gap_cm-1": 16, "branch_groups": [{"branches": 12, "range_cm-1": [0, 189], "kinetic_energy_percent": {"Sr": 47, "Zn": 43}}, {"branches": 12, "range_cm-1": [205, 387], "kinetic_energy_percent": {"F": 47, "P": 43}}], "zero_point_energy_meV_per_atom": 36.0, "vibrational_free_energy_meV_per_atom": {"50 K": 36, "100 K": 32, "200 K": 16, "298 K": -11, "600 K": -135, "1000 K": -359}, "vibrational_entropy_J_per_K_mol_atoms": {"50 K": 2.7, "100 K": 9.4, "200 K": 21.8, "298 K": 30.6, "600 K": 47.2, "1000 K": 59.8}, "isochoric_heat_capacity_J_per_K_mol_atoms": {"50 K": 5.9, "100 K": 14.0, "200 K": 20.9, "298 K": 23.0, "600 K": 24.4, "1000 K": 24.8}, "isochoric_specific_heat_at_298_K_J_per_g_K": 0.452, "mean_on_site_force_constant_N_per_m": {"Sr": 102, "Zn": 82, "P": 119, "F": 81}, "rms_displacement_along_one_axis_at_298_K_Å": {"Sr": 0.091, "Zn": 0.1, "P": 0.088, "F": 0.099}, "rms_displacement_along_one_axis_at_0_K_Å": {"Sr": 0.042, "Zn": 0.047, "P": 0.051, "F": 0.061}, "rms_displacement_by_axis_at_298_K_Å": {"Sr": {"c": 0.094, "perpendicular to c": 0.089}, "Zn": {"c": 0.107, "perpendicular to c": 0.096}, "P": {"c": 0.09, "perpendicular to c": 0.086}, "F": {"c": 0.104, "perpendicular to c": 0.096}}}, "ground_state": {"method": "r²SCAN", "program": "dft", "energy_above_hull_meV_per_atom": 0, "magnetic_order": "none"}, "notes_on_the_results": {"notes": ["The zone's boundary is listed only where a wave doubles the cell. The softest mode there has 80% of its kinetic energy on Sr and 17% on F, and moves the atoms mostly perpendicular to c."]}, "run_times": {"this_property": ["r²SCAN single point, 9 runs (8 atoms, 144 k-points): 7 to 19 s each on 4 vCPUs (AMD EPYC), summing to 2.4 min.", "r²SCAN single point, 22 runs: from 9 s (16 atoms, 72 k-points) to 31 s (32 atoms, 36 k-points) on 16 vCPUs (AMD EPYC), summing to 5.8 min.", "r²SCAN DFPT permittivity and Born charges with their ground state (8 atoms, 144 k-points, 1,152-point k-mesh for the density and further k-points of its own for the field's response): 35 s on 16 vCPUs (AMD EPYC).", "phonopy, phonon spectrum and thermal properties from given force constants (8 atoms): 2 s on 4 vCPUs (AMD EPYC).", "phonopy, phonon density of states from given force constants (8 atoms): 2 s on 4 vCPUs (AMD EPYC).", "phonopy, phonon dispersion from given force constants (8 atoms): 2 s on 4 vCPUs (AMD EPYC).", "Together these used 1.9 vCPU-hours."]}}